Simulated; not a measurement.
{"formula": "Mg2GeS4", "space_group": "Pnma", "property": "point defect", "of": {"defect": "Ge on S's site", "site": ["S", "8d", 0.167, 0.5179, 0.2492]}, "method": {"name": "DD-RSH-CAM supercell at one k-point, with the atoms held where r²SCAN left them after a search in PBEsol, and corrected for its size", "program": "VASP 6.6.1, with our DFT code for the band gap and the permittivities, and pydefect 0.10.1 for the correction", "known_error": "This sort of defect wasn't checked systematically, but donors' levels deeper than 0.1 eV were 0.4 eV from measured ones on average, and anion vacancies' 0.2 eV."}, "notes": ["The remaining notes are on the crystal's structure and ground state.", "The gap in r²SCAN is typically 20 to 30% too narrow, by our tests."], "caution": "Some of these results are doubtful; see the notes after them.", "values": {"host_band_gap_eV": 4.26, "stable_charges": [4, 3, 2, 1, 0, -1, -2], "further_charges_may_be_stable": true, "transition_levels": [{"charges": "+4/+3", "above_valence_band_eV": 0.41, "below_conduction_band_eV": 3.85}, {"charges": "+3/+2", "above_valence_band_eV": 1.33, "below_conduction_band_eV": 2.93}, {"charges": "+2/+1", "above_valence_band_eV": 1.69, "below_conduction_band_eV": 2.57}, {"charges": "+1/0", "above_valence_band_eV": 2.34, "below_conduction_band_eV": 1.92}, {"charges": "0/-1", "above_valence_band_eV": 2.93, "below_conduction_band_eV": 1.33}, {"charges": "-1/-2", "above_valence_band_eV": 3.79, "below_conduction_band_eV": 0.47}]}, "structure": {"cell": {"a": 12.83, "b": 7.463, "c": 6.024}, "sites": [["Mg", "4a", 0, 0, 0], ["Mg", "4c", 0.2307, 0.25, 0.4957], ["Ge", "4c", 0.4107, 0.25, 0.913], ["S", "4c", 0.0685, 0.25, 0.744], ["S", "4c", 0.4075, 0.25, 0.2763], ["S", "8d", 0.167, 0.5179, 0.2492]], "relaxed_in": "r²SCAN", "starting_structure": "a calculated one from the Materials Project"}, "ground_state": {"method": "r²SCAN", "program": "our DFT code", "energy_above_hull_meV_per_atom": 0, "magnetic_order": "none"}, "notes_on_the_results": {"notes": ["Charges from +4 to −2 were calculated, in a supercell of 56 atoms whose images lie 9.6 Å apart. There, at one mean-value k-point, away from Γ, VASP relaxed 25 defect structures with PBEsol, and then, with r²SCAN, the best at each charge that the defect held. A relaxation stops, often at its first step in the second functional, once it is predicted to gain under 4 meV more in the first or 8 meV in the second, and that gain is counted. One that runs out of steps may have up to 50 meV left. The size correction (after Kumagai and Oba) uses a static permittivity of 8.8 to 10.0 by axis. Of three sites it is on the one that is lowest at a charge of −2, by 0.38 and 0.54 eV in PBEsol. Its other charges were started only there, and on another site its levels may differ.", "VASP then ran DD-RSH-CAM on seven of the defect's structures and on the perfect cell, with the atoms held. Those are the states that were stable in r²SCAN or might become so, and the hybrid hasn't tested any other charge. The valence-band top is the perfect cell's highest level, moved by r²SCAN's step from its k-point to the true top, and the gap of 4.3 eV is DD-RSH-CAM's by our DFT code. DD-RSH-CAM's share of exact exchange falls from 100% at short range to 20% at long range, which is the inverse of the crystal's electronic permittivity, and is half way between at 0.4 Å.", "As the Fermi level rises through the gap, the defect's charge goes from +4 to +3, then +2, then +1, then 0, then −1, then −2. (+4/+3) lies 0.41 eV above the valence-band top and 3.85 eV below the conduction-band bottom. (+3/+2) lies 1.33 eV above the valence-band top and 2.93 eV below the conduction-band bottom. (+2/+1) lies 1.69 eV above the valence-band top and 2.57 eV below the conduction-band bottom. (+1/0) lies 2.34 eV above the valence-band top and 1.92 eV below the conduction-band bottom. (0/−1) lies 2.93 eV above the valence-band top and 1.33 eV below the conduction-band bottom. (−1/−2) lies 3.79 eV above the valence-band top and 0.47 eV below the conduction-band bottom.", "Counting from the valence-band top, the study from r²SCAN's energies, in HSE06's gap of 3.5 eV, has (+3/+2) at 0.85 eV; (+2/+1) at 1.39 eV; (+1/0) at 1.90 eV; (0/−1) at 2.55 eV; (−1/−2) at 3.30 eV. That puts (+3/+2) 2.65 eV, (+2/+1) 2.11 eV, (+1/0) 1.59 eV, (0/−1) 0.94 eV and (−1/−2) 0.19 eV below HSE06's conduction-band bottom.", "At a charge of −2, it has 1 Ge at 2.32 Å and 3 Mg at 2.59 to 2.71 Å, where S had 1 Ge at 2.23 Å and 3 Mg at 2.62 to 2.66 Å, and lies 0.3 Å off the site. At a charge of −1, with one unpaired electron and 68% of the atoms' spin on one Ge, it has 1 Ge at 2.38 Å and 3 Mg at 2.61 to 2.88 Å, where S had 1 Ge at 2.23 Å and 3 Mg at 2.62 to 2.66 Å, and lies 0.3 Å off the site. At a charge of 0, with two unpaired electrons and 68% of the atoms' spin on one Ge, it has 1 Ge at 2.43 Å and 3 Mg at 2.71 to 2.90 Å, where S had 1 Ge at 2.23 Å and 3 Mg at 2.62 to 2.66 Å, and lies 0.3 Å off the site. At a charge of +1, with one unpaired electron and 64% of the atoms' spin on one Ge, it has 1 S at 2.44 Å, 1 Ge at 2.52 Å and 2 Mg at 2.67 to 2.89 Å, where S had 1 Ge at 2.23 Å and 3 Mg at 2.62 to 2.66 Å (of which 1 Mg is now 3.61 Å away), and lies 0.9 Å off the site. At a charge of +2, it has 3 S at 2.38 to 2.46 Å, where S had 1 Ge at 2.23 Å and 3 Mg at 2.62 to 2.66 Å (of which 3 Mg are now 3.25 to 3.79 Å away and 1 Ge is now 3.42 Å away), and lies 1.8 Å off the site, and one Mg atom has moved 1.3 Å away from the defect's site.", "No charge more positive than +4 was calculated, though it may reach one, so a level may be missing. Each charge's spin was chosen at a k-point that splits degenerate levels, and in PBEsol unless another came close there, so a higher one may be the true one. Only the nearest neighbours are listed, so longer bonds may be left out.", "In the study in r²SCAN, the last electron at a charge of −2 is bound hardly more deeply, if at all, than one that traps itself in the perfect crystal, which gains perhaps 0.16 eV with its self-interaction avoided. So it may belong or pass to the host, and that charge may not be stable."]}, "run_times": {"this_property": ["Our DFT code, r²SCAN DFPT permittivity and Born charges with their ground state (28 atoms, 36 k-points, further k-points of its own for the field's response): 74 s on 16 vCPUs (AMD EPYC).", "Our DFT code, RPA@r²SCAN dielectric matrix at one q-point with its ground state (28 atoms, 2 k-points, 2,406 empty bands, 100 eV screening cutoff): 3.1 min on 16 vCPUs (AMD EPYC).", "Our DFT code, DD-RSH-CAM single point (28 atoms, 18 k-points): 94 s on 32 vCPUs (AMD EPYC).", "Our DFT code, DD-RSH-CAM's screened stand-in single point with band energies (28 atoms, 18 k-points, bands at 1 k-point): 2.2 min on 32 vCPUs (AMD EPYC).", "Our DFT code, r²SCAN single point (28 atoms, 18 k-points): 12 s on 4 vCPUs (AMD EPYC).", "Our DFT code, HSE06 single point with band energies (28 atoms, 18 k-points, bands at 1 k-point): 98 s on 32 vCPUs (AMD EPYC).", "Our DFT code, r²SCAN single point with band energies (28 atoms, 32 k-points, bands at 4 k-points): 22 s on 4 vCPUs (AMD EPYC).", "Our DFT code, r²SCAN DFPT Γ-point phonons, permittivity and Born charges with their ground state (28 atoms, 36 k-points, further k-points of its own for the field's response): 2.9 min on 16 vCPUs (AMD EPYC).", "pydefect, finite-size charge corrections, 32 runs: 2 to 3 s each on 4 vCPUs, summing to 72 s.", "Its runs, timed or not, include those on the perfect crystal, and the semilocal search for the defect's structures."]}}